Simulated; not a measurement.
{"formula": "BaIrAl3", "space_group": "Imma", "property": "electric field gradients and quadrupole couplings", "method": {"name": "r²SCAN", "program": "dft", "known_error": "These runs use's own PAW data, which differ from the ground state's."}, "notes": ["The gradients are for atoms at rest. Vzz is the tensor's principal value of largest size. A coupling is the size of eQVzz/h, for the isotope's tabulated quadrupole moment Q (Stone, IAEA, INDC(NDS)-0833, 2021). A site's number counts its element's sites in the structure's order.", "Spin–orbit coupling is left out, which can move the gradients at and beside Ir. In our tests it moved some heavy elements' by next to nothing, and Bi's in Bi₂Se₃ by over half."], "caution": "Some of these results are doubtful; see the notes after them.", "structure": {"cell": {"a": 6.353, "b": 9.743, "c": 7.187}, "sites": [["Ba", "4e", 0, 0.25, 0.4029], ["Ir", "4a", 0, 0, 0], ["Al", "4e", 0, 0.25, 0.9157], ["Al", "8g", 0.25, 0.5525, 0.25]], "relaxed_in": "r²SCAN", "starting_structure": "a calculated one from the Open Quantum Materials Database"}, "values": {"sites": {"Ba": {"Vzz_1e21_V_per_m2": 5.76, "asymmetry": 0.46, "isotope": "137Ba", "quadrupole_coupling_size_MHz": 32.9, "highest_NQR_line_MHz": 17.0}, "Ir": {"Vzz_1e21_V_per_m2": -12.4, "asymmetry": 0.92, "Vzz_axis": "at 89° to its shortest bond (to Al)", "isotope": "191Ir", "quadrupole_coupling_size_MHz": 244, "highest_NQR_line_MHz": 138}, "Al1": {"Vzz_1e21_V_per_m2": -4.77, "asymmetry": 0.22, "isotope": "27Al", "quadrupole_coupling_size_MHz": 16.9, "highest_NQR_line_MHz": 5.03}, "Al2": {"Vzz_1e21_V_per_m2": -6.15, "asymmetry": 0.6, "isotope": "27Al", "quadrupole_coupling_size_MHz": 21.8, "highest_NQR_line_MHz": 6.16}}}, "ground_state": {"method": "r²SCAN", "program": "dft", "energy_above_hull_meV_per_atom": 6, "magnetic_order": "none"}, "notes_on_the_results": {"notes": ["By Löwdin's projections in the DFT code, Ir's d orbitals hold 8.20 electrons, and dxy + dx²−y² − (dxz + dyz)/2 − dz² is −0.11, with z along the axis of Vzz. These counts move charge from anions to cations, so they compare only between sites with like neighbours, and to about 0.03 electron. A positive imbalance makes Vzz more positive, but uneven p orbitals, which aren't counted, often outweigh it.", "The gradient at Ir is less sure than the known error says.", "At Ba, Al1 and Al2, a coarser mesh of k-points may change the gradient by up to a quarter, or by 0.04 × 10²¹ V/m² where it is small.", "Where the asymmetry is near 1, Vzz's sign and axis say little."]}, "run_times": {"this_property": ["r²SCAN single point with electric field gradients (10 atoms, 1,728 k-points): 1.7 min on 4 vCPUs (Intel Xeon).", "r²SCAN single point with electric field gradients on a coarser k-mesh as a check (10 atoms, 10×10×10 k-mesh): 27 s on 4 vCPUs (Intel Xeon).", "r²SCAN single point (10 atoms, 384 k-points): 22 s on 4 vCPUs (AMD EPYC).", "Together these used 10 vCPU-minutes."]}}